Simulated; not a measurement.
{"formula": "RbSbB2O6", "space_group": "Cc", "property": "dielectric response", "method": {"name": "r²SCAN perturbation theory, at 0 K", "program": "dft", "known_error": "In our tests against measurements, in r²SCAN, electronic permittivities of main-group and closed-shell compounds were typically 4% too high (65 crystals), and static ones under 20 were 4% off (85, mostly measured at room temperature)."}, "notes": ["The indices and the reflectance, at normal incidence, hold well below the gap and above the vibrations, and the polarisability is by Clausius and Mossotti's relation. A single permittivity is a mean over directions, and the single index and the reflectance follow from the mean electronic permittivity. The principal indices are listed lowest first, and the birefringence is their spread.", "Tensors have x along a and y in the plane of a and b, and a Born tensor is that of the atom at its site's listed position, with a row for each direction of the field. An element's sites are numbered in the structure's order.", "The listed frequencies are harmonic, at Γ and transverse, with each degenerate set given once. Stability away from Γ wasn't calculated.", "The static permittivity is for a cell that keeps its shape, so it leaves out any part from a piezoelectric strain.", "The values leave out spin–orbit coupling.", "The remaining notes are on the crystal's structure and ground state.", "The gap in r²SCAN is typically 20 to 30% too narrow, by our tests."], "caution": "The crystal's structure or ground state is in some doubt; see the notes after the results.", "structure": {"cell": {"a": 11.761, "b": 7.181, "c": 7.447, "beta": 125.39}, "sites": [["Rb", "4a", 0, 0.0218, 0], ["Sb", "4a", 0.0923, 0.4862, 0.8337], ["B", "4a", 0.2928, 0.1333, 0.0046], ["B", "4a", 0.3253, 0.2067, 0.5923], ["O", "4a", 0.0939, 0.4187, 0.089], ["O", "4a", 0.1935, 0.2568, 0.8624], ["O", "4a", 0.2463, 0.0513, 0.4768], ["O", "4a", 0.2699, 0.3804, 0.5375], ["O", "4a", 0.4272, 0.1828, 0.154], ["O", "4a", 0.4633, 0.1971, 0.764]], "relaxed_in": "r²SCAN", "starting_structure": "a measured one from the Crystallography Open Database"}, "values": {"static_permittivity": 6.81, "electronic_permittivity": 2.89, "ionic_permittivity": 3.92, "refractive_index": 1.7, "principal_refractive_indices": [1.646, 1.714, 1.736], "birefringence": 0.09, "reflectance_below_the_gap": 0.067, "electronic_polarisability_Å3_per_formula_unit": 11.8, "static_permittivity_tensor": [[7.08, 0, 0.28], [0, 6.54, 0], [0.28, 0, 6.8]], "electronic_permittivity_tensor": [[2.86, 0, 0.15], [0, 2.94, 0], [0.15, 0, 2.87]], "born_charges_e": [{"site": "Rb", "mean": 1.28, "tensor": [[1.2, 0, -0.02], [0.01, 1.41, 0.05], [0, 0.04, 1.24]]}, {"site": "Sb", "mean": 4.97, "tensor": [[5.11, 0.12, -0.17], [-0.17, 4.61, 0.34], [-0.01, -0.63, 5.2]]}, {"site": "B1", "mean": 2.24, "tensor": [[1.94, 0.02, 1.39], [-0.23, 2.79, -0.87], [1.11, -0.25, 2.0]]}, {"site": "B2", "mean": 2.24, "tensor": [[1.75, -0.58, 1.13], [-0.34, 3.1, -0.08], [0.94, -0.34, 1.87]]}, {"site": "O1", "mean": -1.86, "tensor": [[-1.86, 0.07, 0.86], [-0.03, -1.32, 0.01], [0.81, -0.09, -2.38]]}, {"site": "O2", "mean": -1.91, "tensor": [[-1.69, 0.86, -0.63], [0.87, -2.36, 0.88], [-0.5, 0.7, -1.67]]}, {"site": "O3", "mean": -1.59, "tensor": [[-1.01, 0.06, -0.42], [0.01, -2.69, -0.42], [-0.37, -0.25, -1.07]]}, {"site": "O4", "mean": -1.88, "tensor": [[-1.61, 0.9, -0.5], [0.68, -2.49, 0.63], [-0.45, 0.72, -1.53]]}, {"site": "O5", "mean": -1.71, "tensor": [[-1.88, -0.05, -0.84], [0.23, -1.42, 0.27], [-0.84, -0.07, -1.84]]}, {"site": "O6", "mean": -1.8, "tensor": [[-1.94, 0.4, -0.82], [0.55, -1.63, 0.34], [-0.7, 0.24, -1.83]]}], "infrared_active_frequencies_cm-1": [48, 73, 85, 95, 102, 108, 122, 125, 127, 141, 178, 191, 204, 207, 210, 225, 238, 243, 259, 272, 279, 285, 298, 335, 337, 341, 362, 396, 414, 445, 446, 509, 516, 570, 572, 650, 654, 666, 680, 688, 711, 718, 720, 756, 760, 893, 898, 1053, 1060, 1217, 1232, 1277, 1318, 1343, 1349, 1383, 1407], "permittivity_that_each_adds": [0.02, 0.33, 0.34, 0.14, 0.01, 0.01, 0.03, 0.15, 0.01, 0.01, 0.08, 0.02, 0.0, 0.05, 0.07, 0.38, 0.27, 0.1, 0.0, 0.0, 0.12, 0.02, 0.47, 0.03, 0.0, 0.11, 0.07, 0.0, 0.17, 0.04, 0.0, 0.02, 0.02, 0.02, 0.05, 0.03, 0.02, 0.02, 0.06, 0.02, 0.01, 0.01, 0.0, 0.0, 0.12, 0.0, 0.0, 0.02, 0.0, 0.15, 0.01, 0.03, 0.03, 0.04, 0.16, 0.02, 0.0], "other_optical_frequencies_cm-1": [], "highest_polar_longitudinal_frequency_cm-1": 1491}, "ground_state": {"method": "r²SCAN", "program": "dft", "energy_above_hull_meV_per_atom": 0, "magnetic_order": "none"}, "notes_on_the_results": {"notes": ["Of the 3.92 that the ions add to the mean permittivity, 0.47 comes from the vibration at 298 cm⁻¹ (kinetic energy 69% O and 25% Sb), 0.38 from that at 225 cm⁻¹ (75% O and 19% Sb) and 0.34 from that at 85 cm⁻¹ (66% Rb, 18% O and 13% Sb). The lowest vibration that adds 0.1 or more is at 73 cm⁻¹ (71% Rb, 16% O and 12% Sb), and adds 0.33. The polar vibrations' mean frequency, weighted by what each adds and taken over inverse squares, is 152 cm⁻¹.", "The lowest optical vibration's kinetic energy is 67% Rb and 27% O, and the highest one's 69% B and 30% O.", "The remaining notes are on the crystal's structure and ground state.", "Learned potentials relaxed some other structures of this formula and put them higher, and DFT didn't calculate them, so one may still be lower."]}, "run_times": {"this_property": ["r²SCAN DFPT Γ-point phonons, permittivity and Born charges with their ground state (20 atoms, 45 k-points, further k-points of its own for the field's response): 55 s on 16 vCPUs (AMD EPYC)."]}}